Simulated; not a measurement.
{"property": "core-level binding energies and their shifts (XPS)", "surface": "TiN(111), with a full layer of NH in the places of the next N", "species": "What this step leaves on the surface.", "step": "Co-reactant's ligand exchange, on TiN(111), with a full layer of NH in the places of the next N: first TiCp(NMe₂)₃ binds at N–H and loses NMe₂ as HNMe₂; and in this step NH₃ replaces the grafted group's NMe₂ with NH₂, releasing HNMe₂", "equation": "N–Ti(C₅H₅)(NMe₂)₂* + NH₃ → N–Ti(C₅H₅)(NH₂)(NMe₂)* + HNMe₂", "notation": "A star marks what is bound to the surface. The atoms before a grafted atom count the surface's hydrogens that its ligands have taken, and it may be bonded to more. Cp is cyclopentadienyl and NMe₂ is dimethylamido.", "molecules": ["TiCp(NMe₂)₃, (cyclopentadienyl)tris(dimethylamido)titanium", "NH₃, ammonia", "HNMe₂, dimethylamine"], "structure_from": "r²SCAN+rVV10 in our DFT code relaxed it, after a search with a learned potential. In that functional the step's energy is -0.47 eV, where a negative one is downhill. That doesn't show that the step occurs, and the product may have lower forms.", "series": ["Core levels after a step on several surfaces: first TiCp(NMe₂)₃ binds at X–H and loses NMe₂ as HNMe₂; and in this step NH₃ replaces the grafted group's NMe₂ with NH₂, releasing HNMe₂, changing the surface", "Core levels after a step on TiN(111), with a full layer of NH in the places of the next N: first a precursor of Ti binds at N–H and loses NMe₂ as HNMe₂; and in this step NH₃ replaces the grafted group's NMe₂ with NH₂, releasing HNMe₂, changing the rest of the precursor"], "slab": "The slab was cut from the bulk crystal, with 7 atomic layers, of which 4 are Ti. The lowest 3 are held at the bulk's places. A held layer of O covers its back. Here its cell has 49 Ti, 50 N, 12 O, 24 H and 7 C in all, on 0.93 nm², which makes 1.08 of the added species per nm². The full, ordered layer is an idealised ending.", "definition": "A binding energy is the energy that takes one electron out of that atom's core shell, with the other electrons relaxed and the nuclei held, as in the main line of an X-ray photoelectron spectrum (XPS). It counts from the Fermi level. For a shift from a gas, the clean face's work function is added. A shift is this line less the other, so that a positive one is a higher binding energy. Its initial-state part is the change in the depth of the shell's Kohn–Sham level without a hole, and its final-state part is the rest, which is negative where the hole is better screened. Satellites, multiplets and vibrations are left out.", "method": "Plane-wave PAW DFT in VASP 6.6.1, in r²SCAN, RPBE and PBEsol, all on that one structure, with a cutoff of 450 eV, real-space projectors, Gaussian smearing of 0.15 eV, a shifted 3×3 mesh, and the Coulomb kernel cut off across the vacuum. The PAW files are Ti_sv, N_GW, O, H and C. Each energy is the difference of two self-consistent total energies, with and without the hole (ΔSCF). The hole is spherical and has no spin, and the rest of the core is frozen. The runs have no spin. The electron goes to the Fermi level. Our own classical correction, for a charge and its mirror image with the calculated dipole, takes out the repulsion of the hole's periodic images. Charges are Bader's, from critic2, and count the hole's own. They're only a rough guide to a shift, since a hole makes its atom's basin swell, and the border between two atoms of one element moves easily. So a species' gain of Bader electrons overstates what the hole draws from the slab, most of all where its atom is bonded to the surface. A bond here is a distance within about 0.4 Å of the sum of two covalent radii.", "scale": "The calculation gives only differences, so each functional is made to match one measured line of each element, which no shift depends on: Ti 2p3/2 at 453.8 eV from the Fermi level in titanium (as given by the X-Ray Data Booklet); N 1s at 405.52 eV in NH3 gas (as given by Jana and Herbert, 2023); C 1s at 290.84 eV in CH4 gas (as given by Wang and Chong, 2025).", "known_errors": "Our lab check was on faces of metals, clean and with atoms or small molecules. r²SCAN missed 19 measured shifts of the substrate's own top atoms by 0.07 eV on average, or 20% of their mean size (RPBE by 0.06 eV and PBEsol by 0.06 eV), and by 0.1 at most, and had the right sign in 15 of the 15 of 0.2 eV or more. It missed 34 binding energies by 0.20 eV on average, or 0.05% (RPBE by 0.26 eV and PBEsol by 0.27 eV), and by 0.7 at most. In a change of those from one species or surface to another it missed by 0.29 eV, or 23% of the changes' mean size. That met our own marks. It had no case like this one, with such a species on this sort of substrate, so these values' errors may be larger. A transition metal's own line in a compound is less sure: r²SCAN missed 6 measured shifts of Ti, Cr, Fe and Co between gases by 0.45 eV on average, or 18% (HSE06 by 0.30 eV). The scale of Ti is set in a metallic crystal, and carries over to other materials less well. On such scales r²SCAN's binding energies of gases were off from measurements by -0.1 to +0.1 eV for Sn, -1.2 to -0.3 eV for Ti, -1.1 to -0.3 eV for Cr, +0.3 to +0.4 eV for Fe and +0.2 to +0.9 eV for Co (at most 0.3%), and no other element was tested. A distance between such a line and another element's has that error too, and shifts between like compounds should be surer. On the molecules by which we chose the PAW files, r²SCAN's shifts differed on average from those of all-electron PySCF, whose whole core relaxes, by 0.09 eV for Ti (3%; 3 molecules; 0.10 eV in the final-state part alone), 0.04 eV for N (1%; 8 molecules; 0.02 eV in the final-state part alone) and 0.05 eV for C (1%; 10 molecules; 0.03 eV in the final-state part alone). In tests on Al, Cu or Ru, a line moved by 0.02 eV on average and 0.07 at most with the holes twice as far apart, at the same coverage (6 holes, in PBEsol); by 0.01 eV on average and 0.02 at most with a finer k-mesh (6 holes, in PBEsol); by 0.04 eV on average and 0.14 at most with a cutoff of 600 eV and exact projectors (6 holes, in r²SCAN). At the top of a tall species the holes' distance moved one by 0.11 eV. No thicker slab of a metal was tested. No shift of a surface species from a free molecule was checked against measurements, and such a one also has the error of the face's vacuum level. The lines are for this coverage, and include the field of the species in the other cells. In three PBEsol tests outside metals, a quarter of the coverage moved a line by 0.14 to 0.37 eV, or 14 to 27% of the species' change to the vacuum level. A line also depends on its structure: bonds 0.02 Å shorter moved one molecule's Hf 4f by 0.22 eV.", "substrate": {"about": "Its own lines are of a hole in a supercell of 128 atoms of the bulk crystal, at the slab's calculated lattice. The scales' crystals have lattices of their own, so even a pure metal's line can differ a little from the one that sets its scale.", "binding_energy_eV": {"Ti 2p3/2": {"r²SCAN": 454.73, "RPBE": 454.75, "PBEsol": 454.76}, "N 1s": {"r²SCAN": 397.22, "RPBE": 397.22, "PBEsol": 397.43}}, "clean_face's_work_function_eV": {"r²SCAN": 2.43, "RPBE": 2.39, "PBEsol": 2.54}, "work_function_with_the_species_in_r²SCAN_eV": 2.77}, "lines": [{"line": "Ti 2p3/2", "atom": "Ti1", "which_is": "Ti in C7H13N2Ti, bonded to 2 N and 5 C, and to N of the surface", "atoms_like_it_with_itself": 1, "bond_lengths_ang": {"N": [1.93, 2.0], "C": [2.39, 2.42, 2.47, 2.48, 2.51], "surface N": [1.94]}, "height_over_the_clean_face's_outermost_heavy_atom_ang": 2.1, "doubt": "So cases with and without spin compare poorly.", "binding_energy_eV": {"RPBE": 455.66, "PBEsol": 455.61}, "shifts": [{"from": "the substrate's own line", "eV": {"RPBE": 0.91, "PBEsol": 0.86}, "initial-state_part_in_r²SCAN_eV": 0.8, "final-state_part_in_r²SCAN_eV": 0.26}, {"from": "free TiCp(NMe2)3's Ti bonded to 3 N and 5 C", "eV": {"RPBE": -2.49, "PBEsol": -2.33}, "initial-state_part_in_r²SCAN_eV": 0.09, "final-state_part_in_r²SCAN_eV": -2.59}], "in_r²SCAN": {"bader_charge_without_and_with_the_hole_e": [1.99, 1.64], "species'_gain_of_bader_electrons_with_the_hole": 1.12, "correction_for_the_hole's_images_already_included_eV": 0.0}}, {"line": "N 1s", "atom": "N2", "which_is": "N in C7H13N2Ti, bonded to 2 H and Ti", "atoms_like_it_with_itself": 1, "bond_lengths_ang": {"H": [1.01, 1.01], "Ti": [1.93]}, "hydrogen_bonds": ["accepted from N, 2.13 Å from the H", "donated to N, 2.39 Å from the H"], "doubt": "With a hole in every cell the work function is under 2 eV, so the species probably draws too many electrons. In one such test, putting the holes twice as far apart cut those by 30%, and the line by 0.11 eV.", "binding_energy_eV": {"r²SCAN": 398.19, "RPBE": 398.1, "PBEsol": 398.2}, "shifts": [{"from": "the substrate's own line", "eV": {"r²SCAN": 0.97, "RPBE": 0.88, "PBEsol": 0.76}, "initial-state_part_in_r²SCAN_eV": -0.34, "final-state_part_in_r²SCAN_eV": 1.31}, {"from": "free NH3's N bonded to 3 H", "eV": {"r²SCAN": -4.9, "RPBE": -5.03, "PBEsol": -4.78}, "initial-state_part_in_r²SCAN_eV": -0.88, "final-state_part_in_r²SCAN_eV": -4.02}], "in_r²SCAN": {"bader_charge_without_and_with_the_hole_e": [-1.29, -1.31], "species'_gain_of_bader_electrons_with_the_hole": 0.66, "correction_for_the_hole's_images_already_included_eV": -0.03}}, {"line": "C 1s", "atom": "C3", "which_is": "C in C7H13N2Ti, bonded to H, 2 C and Ti", "atoms_like_it_with_itself": 5, "bond_lengths_ang": {"H": [1.08], "C": [1.4, 1.41], "Ti": [2.47]}, "height_over_the_clean_face's_outermost_heavy_atom_ang": 4.2, "doubt": "With a hole in every cell the work function is under 2 eV, so the species probably draws too many electrons. In one such test, putting the holes twice as far apart cut those by 30%, and the line by 0.11 eV. The hole draws much of an electron from the slab, although it lies over 4 Å above the surface. That state may be weak in a spectrum, whose main line would then lie higher.", "binding_energy_eV": {"r²SCAN": 285.5, "RPBE": 285.39, "PBEsol": 285.48}, "shifts": [{"from": "free TiCp(NMe2)3's C bonded to H, 2 C and Ti", "eV": {"r²SCAN": -1.79, "RPBE": -1.84, "PBEsol": -1.76}, "initial-state_part_in_r²SCAN_eV": -0.28, "final-state_part_in_r²SCAN_eV": -1.51}], "in_r²SCAN": {"bader_charge_without_and_with_the_hole_e": [-0.13, -1.27], "species'_gain_of_bader_electrons_with_the_hole": 0.74, "range_of_the_like_atoms'_initial-state_shifts_from_this_one_eV": [-0.12, 0.03], "correction_for_the_hole's_images_already_included_eV": -0.08}}, {"line": "N 1s", "atom": "N4", "which_is": "N in C7H13N2Ti, bonded to 2 C and Ti", "atoms_like_it_with_itself": 1, "bond_lengths_ang": {"C": [1.45, 1.45], "Ti": [2.0]}, "hydrogen_bonds": ["accepted from N, 1.80 Å from the H"], "height_over_the_clean_face's_outermost_heavy_atom_ang": 2.6, "doubt": "With a hole in every cell the work function is under 2 eV, so the species probably draws too many electrons. In one such test, putting the holes twice as far apart cut those by 30%, and the line by 0.11 eV.", "binding_energy_eV": {"r²SCAN": 398.45, "RPBE": 398.4, "PBEsol": 398.56}, "shifts": [{"from": "the substrate's own line", "eV": {"r²SCAN": 1.23, "RPBE": 1.18, "PBEsol": 1.12}, "initial-state_part_in_r²SCAN_eV": 0.01, "final-state_part_in_r²SCAN_eV": 1.22}, {"from": "free TiCp(NMe2)3's N bonded to 2 C and Ti", "eV": {"r²SCAN": -1.89, "RPBE": -1.94, "PBEsol": -1.88}, "initial-state_part_in_r²SCAN_eV": -0.33, "final-state_part_in_r²SCAN_eV": -1.56}], "in_r²SCAN": {"bader_charge_without_and_with_the_hole_e": [-1.23, -1.18], "species'_gain_of_bader_electrons_with_the_hole": 0.6, "correction_for_the_hole's_images_already_included_eV": -0.06}}, {"line": "C 1s", "atom": "C5", "which_is": "C in C7H13N2Ti, bonded to 3 H and N", "atoms_like_it_with_itself": 2, "bond_lengths_ang": {"H": [1.09, 1.1, 1.1], "N": [1.45]}, "height_over_the_clean_face's_outermost_heavy_atom_ang": 3.2, "doubt": "With a hole in every cell the work function is under 2 eV, so the species probably draws too many electrons. In one such test, putting the holes twice as far apart cut those by 30%, and the line by 0.11 eV.", "binding_energy_eV": {"r²SCAN": 286.49, "RPBE": 286.36, "PBEsol": 286.34}, "shifts": [{"from": "free TiCp(NMe2)3's C bonded to 3 H and N", "eV": {"r²SCAN": -1.77, "RPBE": -1.87, "PBEsol": -1.81}, "initial-state_part_in_r²SCAN_eV": -0.35, "final-state_part_in_r²SCAN_eV": -1.42}], "in_r²SCAN": {"bader_charge_without_and_with_the_hole_e": [0.36, -0.77], "species'_gain_of_bader_electrons_with_the_hole": 0.58, "range_of_the_like_atoms'_initial-state_shifts_from_this_one_eV": [0.0, 0.11], "correction_for_the_hole's_images_already_included_eV": -0.06}}, {"line": "N 1s", "atom": "N6", "which_is": "surface N bonded to 3 Ti, and to Ti of the species", "atoms_like_it_with_itself": 1, "bond_lengths_ang": {"Ti": [2.08, 2.09, 2.1], "species Ti": [1.94]}, "height_over_the_clean_face's_outermost_heavy_atom_ang": 0.2, "binding_energy_eV": {"r²SCAN": 396.18, "RPBE": 396.16, "PBEsol": 396.38}, "shifts": [{"from": "the substrate's own line", "eV": {"r²SCAN": -1.04, "PBEsol": -1.05}, "initial-state_part_in_r²SCAN_eV": -1.04, "final-state_part_in_r²SCAN_eV": 0.0}], "in_r²SCAN": {"bader_charge_without_and_with_the_hole_e": [-1.57, -1.36], "correction_for_the_hole's_images_already_included_eV": -0.01}}], "agreement_of_the_functionals": {"shifts_whose_sign_they_agree_on": 9, "shifts_whose_sign_they_disagree_on": 0, "their_mean_span": "0.13 eV, or 7% of the shifts' mean size"}, "clean_face's_top_atoms'_binding_energies_in_r²SCAN_eV": ["N bonded to H and 3 Ti, 0.0 Å deep: 396.56", "Ti bonded to 6 N, 1.1 Å deep: 454.92", "N bonded to 6 Ti, 2.3 Å deep: 397.12", "Ti bonded to 6 N, 3.5 Å deep: 454.71"], "structure": {"about": "In Å, with z along the outward normal. The atoms with lines are numbered, and the rest of the species and the slab's nearest atoms follow.", "cell_ang": [[10.347, 0.0, 0.0], [-5.174, 8.961, 0.0], [0.0, 0.0, 25.0]], "atoms": ["Ti1 0.00 0.00 0.00", "N2 0.67 -1.76 0.42", "C3 -0.79 1.07 2.08", "N4 1.64 1.03 0.50", "C5 2.81 0.42 1.12", "N6 -0.20 0.14 -1.93", "C -2.33 0.25 0.60", "C -1.64 1.42 1.00", "C -0.93 -0.30 2.31", "C -1.88 -0.81 1.39", "H -3.06 0.19 -0.19", "H -1.76 2.42 0.59", "H -0.13 1.74 2.61", "H -0.37 -0.88 3.04", "H -2.18 -1.84 1.30", "C 1.65 2.44 0.81", "H 0.75 2.94 0.47", "H 2.50 2.95 0.33", "H 1.75 2.62 1.90", "H 2.78 0.50 2.22", "H 2.89 -0.63 0.87", "H 3.73 0.94 0.79", "H 0.54 -2.29 1.27", "H 1.25 -2.27 -0.24", "H 2.23 1.40 -1.16", "H -0.33 -2.83 -1.13", "H -0.29 3.19 -1.12", "H -2.84 1.84 -1.14", "H 2.60 -1.22 -1.13", "H -2.78 -1.54 -1.12", "Ti 0.65 -1.33 -3.12", "Ti -1.91 0.14 -3.11", "Ti 0.64 1.63 -3.15", "H 2.36 4.64 -1.11", "H 4.90 0.15 -1.11", "N 2.40 -1.34 -2.11", "N -2.81 1.66 -2.14", "N -0.23 -2.87 -2.14", "N -2.80 -1.38 -2.12", "H 2.40 -4.36 -1.10", "N -0.23 3.14 -2.12", "N 2.39 1.64 -2.16", "H 4.95 3.12 -1.11", "N 2.37 4.63 -2.13", "N -1.07 -1.34 -4.40", "N -1.07 1.62 -4.40", "N 1.50 0.14 -4.41", "N 2.37 -4.34 -2.12"]}, "run_times": ["the ground state of a slab in VASP, in PBEsol and then RPBE and then r²SCAN (142 atoms): 2,591 s on 16 vCPUs (AMD EPYC).", "a core hole of a slab in VASP, in PBEsol and then RPBE and then r²SCAN, 6 runs (142 atoms): 3,602 to 4,878 s each on 16 vCPUs (AMD EPYC, Intel Xeon)."]}